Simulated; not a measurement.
{"formula": "HfZr6Zn2", "space_group": "P-1", "property": "orbital make-up of the electronic states", "method": {"name": "r²SCAN, with Löwdin's projections of the states", "program": "our DFT code", "known_error": "In our tests on 61 crystals, our DFT code and VASP agreed within 0.05 eV on a centre and 1 point on a share nine times in ten, but another choice of orbitals often changes a share by 10 to 60% of itself, and typically moves a centre by 0.1 eV, or by 0.3 for an early metal's d and 0.7 for a metal's p."}, "notes": ["Our DFT code projects the states on free atoms' orbitals, made orthogonal by Löwdin's method, and our own script averages over energy, so counts and shares are approximate.", "A shell's centre is the mean energy of the middle 80% of its filled states, over all its element's atoms, and its marks are the means around their 10% and 90% points. Its count includes its share of the bonds, so a formally empty shell has one too.", "In our tests against measurement (in arXiv:1505.05245 and arXiv:2007.11150), r²SCAN put the d states of Zn and Cd 1.6 to 3.2 eV too high.", "Energies are from the Fermi level, and states are counted down to −17 eV. A shell may have gaps between its marks, so its centre is a mean and needn't be a level. Weight in a distant band can pull a mark far out, and the centre too.", "Densities of states are of both spins, and are converged to about 5%, except beside narrow peaks and in dips. Those at the Fermi level are averaged over about 0.1 eV, so beside a steep edge they take in its tail.", "The rest of the states lies in shells that aren't named, such as most elements' outer s, or in no orbital, as between the atoms. Most metals' empty p shells aren't projected on, so their neighbours' counts and shares take in part of that weight.", "These states are calculated without spin–orbit coupling, which would split Hf 5d."], "caution": "The crystal's structure or ground state is in some doubt; see the notes after the results.", "values": {"filled_shells": {"Hf 5d": {"electrons_per_atom": 3.1, "centre_eV": -1.49, "lower_mark_eV": -3.1, "upper_mark_eV": -0.3}, "Zr 4d": {"electrons_per_atom": 3.3, "centre_eV": -1.32, "lower_mark_eV": -3.3, "upper_mark_eV": -0.2}, "Zn 3d": {"electrons_per_atom": 9.9, "centre_eV": -6.97, "lower_mark_eV": -7.0, "upper_mark_eV": -6.9}}, "states_at_the_fermi_level_per_eV_per_atom": 1.02, "mean_states_per_eV_per_atom_in_ranges_from_the_fermi_level": {"−1.5 to 0 eV": 1.15, "−0.3 to 0 eV": 1.22, "0 to 0.3 eV": 0.91, "0 to 1.5 eV": 0.95}, "shares_at_the_fermi_level_percent": {"Zr 4d": 72, "Hf 5d": 12, "the rest": 16}, "states_at_the_fermi_level_per_eV_per_atom_of_its_element": {"Hf 5d": 1.06, "Zr 4d": 1.1, "Zn 3d": 0.016}}, "structure": {"cell": {"a": 5.174, "b": 5.438, "c": 7.129, "alpha": 74.21, "beta": 77.05, "gamma": 84.66}, "sites": [["Hf", "1a", 0, 0, 0], ["Zr", "2i", 0.1268, 0.5564, 0.7629], ["Zr", "2i", 0.2345, 0.1352, 0.55], ["Zr", "2i", 0.4423, 0.2152, 0.1046], ["Zn", "2i", 0.3159, 0.6824, 0.3221]], "relaxed_in": "r²SCAN", "starting_structure": "a calculated one from the Alexandria database"}, "ground_state": {"method": "r²SCAN", "program": "our DFT code", "energy_above_hull_meV_per_atom": 113, "magnetic_order": "none"}, "notes_on_the_results": {"notes": ["Within 1.5 eV of the Fermi level the density of states, per eV and atom and averaged over about 0.1 eV, is highest (1.33) at −0.25 eV. Within 1.5 eV of the Fermi level it is lowest (0.77) at the upper end of that range.", "The remaining notes are on the crystal's structure and ground state.", "Started from a learned potential's guess instead, DFT relaxes the crystal into another form, with space group C2/m and 21.17 Å³ per atom, which is 7 meV per atom lower, and which the energy above the hull doesn't count."]}, "run_times": {"this_property": ["Our DFT code, r²SCAN single point with density of states (9 atoms, 294 k-points, 1,690-point k-mesh for the density of states): 63 s on 16 vCPUs (AMD EPYC)."]}}